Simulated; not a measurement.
{"formula": "Sr2MgUO6", "space_group": "P2_1/c", "property": "large polarons", "method": {"name": "r²SCAN, by Fröhlich's model and Feynman's solution of it, from the band masses, the Born charges and the vibrations at Γ", "program": "dft", "known_error": "In our tests on six simple semiconductors and halides, the electrons' coupling lay within 20% of the value that follows from measurements in five (listed by Devreese, arXiv:cond-mat/0004497) and was half of it in CuCl (whose measured phonon we took from memory), and holes, edges of d or f bands and compounds of Pb, Bi or Po weren't tested."}, "notes": ["Spin–orbit coupling is left out. Where an edge is made of the levels of U, other than s levels, it can change that carrier's mass severalfold, and the other values change with the mass.", "Masses are in electron masses, at the polar phonons' energy from each band edge, and α is the Fröhlich coupling. The model leaves out short-range forces, which can trap a carrier whatever its α.", "Here k is in the reciprocal vectors of the cell that is given.", "The remaining notes are on the crystal's structure and ground state.", "Where empty 5f levels set the gap, that in r²SCAN can be far narrower than a hybrid functional's, and we haven't tested it against measurement.", "With spin–orbit coupling a gap in r²SCAN is usually too narrow, so it needn't be nearer the real one than the gap without."], "structure": {"cell": {"a": 5.789, "b": 5.823, "c": 10.009, "beta": 125.16}, "sites": [["Sr", "4e", 0.2412, 0.0332, 0.7487], ["Mg", "2a", 0, 0, 0], ["U", "2d", 0.5, 0, 0.5], ["O", "4e", 0.1779, 0.2122, 0.462], ["O", "4e", 0.2468, 0.7167, 0.4592], ["O", "4e", 0.3268, 0.0186, 0.2518]], "relaxed_in": "r²SCAN", "starting_structure": "a calculated one from the Materials Project"}, "values": {"electron_frohlich_coupling": null, "electron_polaron_binding_meV": null, "electron_polaron_mass_m_e": null, "hole_frohlich_coupling": null, "hole_polaron_binding_meV": null, "hole_polaron_mass_m_e": null, "mean_longitudinal_polar_phonon_meV": 59}, "ground_state": {"method": "r²SCAN", "program": "dft", "energy_above_hull_meV_per_atom": 9, "magnetic_order": "none"}, "notes_on_the_results": {"notes": ["ε∞ is 3.85 and ε₀ is 14.1, and 1/ε∞ − 1/ε₀, as a mean over directions, is 0.189. The longitudinal polar modes that screen most lie between 21 and 85 meV. One mean stands for them only roughly.", "Electrons, at the zone-boundary point k = (0.5, 0, 0): their bands are flat in some direction, so they have no mass, and the model doesn't apply.", "Holes, at the zone-boundary point k = (0.5, 0, 0): the conductivity mass is 0.29, and α uses ⟨√m⟩² = 5.7. Summed over the polar modes, α is 7.03, and with a mean phonon of 59 meV the length √(ħ/2mω) is 3.4 Å. The polaron is bound by 485 meV, and its mass is 0.46. With the band's anisotropy, the coupling is taken to add to the polaron's mass as α = 2.31 would in a round band. By direction and band, the masses run from about 2.0 to 18 or more, so one mass stands for them only roughly. The polaron's binding and mass are unsure, since so strongly coupled a carrier may well trap itself and hop, which a large polaron's model doesn't describe. None of these numbers for the holes counts as a value, since in some directions their band turns back short of the energy at which its mass is fitted, which can make the conductivity mass several times too light, and since in r²SCAN another valley at a point near k = (0.29, 0.37, 0.1), or a flat stretch of the band, lies within 0.05 eV of their edge, and the model leaves that out."]}, "run_times": {"this_property": ["r²SCAN DFPT Γ-point phonons, permittivity and Born charges with their ground state (20 atoms, 60 k-points, 96-point k-mesh for the field's response in a reduced basis): 82 min on 4 vCPUs (Intel Xeon Platinum 8259CL).", "r²SCAN single point with band energies, 3 runs (20 atoms, 36 k-points): from 9 s (bands at 34 k-points) to 13 s (bands at 105 k-points) on 16 vCPUs (AMD EPYC), summing to 32 s.", "r²SCAN single point with band energies (20 atoms, 36 k-points, bands at 9 k-points): 17 s on 4 vCPUs (AMD EPYC).", "Together these used 5.6 vCPU-hours."]}}